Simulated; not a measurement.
{"fragment": "Cu(dmap)2", "formula": "CuC10H24N2O2", "abbreviations": {"dmap": "1-dimethylamino-2-propoxide, C5H12NO"}, "face": "θ-CuAl₂(101)", "about": "Part of a network of reactions for the thermal atomic layer deposition of CuAl2 on itself. The slab was cut from the crystal at rev-vdW-DF2's lattice (a = 6.044, c = 4.870 Å), and is 6.3 Å thick, with its lowest 42% of atoms held and Al and Cu outermost. In rev-vdW-DF2 its surface energy is 20% above that of the lowest face that was tried, (001), at chemical potentials midway between those of the film's equilibria with its two neighbouring solids. In rev-vdW-DF2's tests of this slab with Cl, CO and an adatom, a finer k-mesh than the energies' moved an energy of adsorption by up to 0.03 eV (2.5%), a wider cell (where the site was the same) by 0.01 eV (1.1%), and more held layers by 0.11 eV (10.4%), where the percentages are of those energies' mean size. By rev-vdW-DF2's static energies this ending would take up more Al even at the film's Al-poor limit, so a lone fragment here binds to a face that would probably be partly covered. The film is taken to be this form of the crystal, though it may grow in another, or be amorphous.", "method": "Plane-wave PAW DFT. rev-vdW-DF2 made the structures and vibrations, from starts that learned potentials proposed, and r²SCAN+rVV10, optB88-vdW and RPBE are single points on those structures. optB88-vdW is close kin to rev-vdW-DF2, so their agreement shows little, and RPBE has no dispersion, so it binds large fragments too weakly. A star marks what is adsorbed. Each fragment is alone in its cell on a clean face, where a film that grows is crowded and rough. Energies are electronic, with no zero-point energy unless they say so. The slab is Al64Cu32, with its lowest 40 atoms held, in a cell of 1.88 nm² by 25 Å, with a dipole correction. Its k-mesh is 2×2 shifted for structures and 2×2 shifted for energies, which are extrapolated from a Gaussian smearing of 0.2 eV. Each energy had a search for lower electronic states. rev-vdW-DF2's also tested for a magnet, and the other methods have spin only where it found one. Free molecules and solids were relaxed in rev-vdW-DF2 too, in cells and meshes of their own, and each method has one cutoff for them and the slab. Atoms count as bonded within 1.22 times the sum of their covalent radii plus 0.1 Å, and hollows of different stacking aren't told apart. Wavenumbers are with the slab held still, so by the reduced mass the stretch of a bond to one of its atoms is too low, by up to about half where that atom is much the lighter.", "search": "The learned potential PET-MAD relaxed 112 starts, which were made by bringing the free molecule down onto the face, and as that could put its centre on the slab, 72 more that were docked. It then tried 96 changes to the lowest. Another learned potential relaxed 144 more starts. DFT relaxed 4 of the proposed structures.", "known_errors": ["Against 9 binding energies of H, O and small molecules on Ru, Rh and Ir, derived from measurements, the mean absolute error was 0.33 eV (29% of the mean size) in rev-vdW-DF2, 0.49 (43%) in r²SCAN+rVV10, 0.33 (29%) in optB88-vdW and 0.29 (25%) in RPBE. In rev-vdW-DF2, all of them were too strong. RPBE's error is mostly that of NH₃ and two alkanes, which it binds too weakly or not at all. In rev-vdW-DF2, 7 differences between them of over 0.2 eV (0.61 on average) were 25% off, and 100% had the right sign. So rev-vdW-DF2 missed our pass mark (0.2 eV and 25%, with differences under 50% off and 85% right in sign). Trends between faces are barely tested. No measured case had a halogen, a precursor or a large ligand, or was on Mo or a compound.", "In all 26 whole reactions that were checked against tabulated enthalpies (of metal halides, carbonyls and RuO₄), all four methods put the way from the gaseous precursor to the film too far uphill, by a mean 1.6 to 1.9 eV a molecule (47% to 57% of the mean size). Their spread doesn't show this error, and how it's shared among the steps is unknown.", "A random 75 early fragments were searched again, about three times as hard and from another seed. In rev-vdW-DF2 that found a state over 0.1 eV lower (3% of a mean formation energy) in 6 of them, by at most 0.8 eV. The larger ones among them had had about 50 to 65 starts on PET-MAD, where later ones have 112."], "first_starts_that_became_something_else_on_PET-MAD": {"Cu(dmap)* + dmap*": 27}, "adsorption_energy_eV": {"reaction": "Cu(dmap)2(g) → Cu(dmap)2*", "unpaired_electrons_in_the_gas": 1, "rev-vdW-DF2": -4.11, "r²SCAN+rVV10": -4.27, "optB88-vdW": -4.36, "RPBE": -2.34, "range": "2.02 eV, 54% of their mean size (0.25 eV without RPBE)", "signs": "agree"}, "formation_energy_eV": {"reaction": "Cu(solid) + 10 CH4(g) + 2 H2O(g) + 2 NH3(g) → Cu(dmap)2* + 13 H2(g)", "rev-vdW-DF2": 6.42, "r²SCAN+rVV10": 7.26, "optB88-vdW": 5.93, "RPBE": 10.75, "range": "4.82 eV, 64% of their mean size (1.33 eV without RPBE)", "signs": "agree"}, "desorption": {"about": "Whole, by detailed balance with an ideal gas, assuming that every collision sticks with no barrier, on 15 sites a nm². It may react sooner. The adsorbate's atoms vibrate harmonically on a rigid slab, with imaginary modes and those under 50 cm⁻¹ raised to that, which understates the entropy of what is loosely bound.", "°C": [200, 300, 400], "rev-vdW-DF2_zero_point_change_on_adsorbing_eV": 0.01, "free_energy_of_adsorption_at_10_Pa_eV": {"rev-vdW-DF2": [-2.69, -2.4, -2.12], "r²SCAN+rVV10": [-2.84, -2.56, -2.28], "optB88-vdW": [-2.93, -2.65, -2.37], "RPBE": [-0.92, -0.63, -0.35]}, "log10_rate_constant_per_s": {"rev-vdW-DF2": [-24.9, -17.5, -12.3], "r²SCAN+rVV10": [-26.6, -18.9, -13.4], "optB88-vdW": [-27.5, -19.6, -14.1], "RPBE": [-6.1, -1.9, 1.0], "range": [21.4, 17.7, 15.1], "range_without_RPBE": [2.6, 2.1, 1.8]}}, "in_rev-vdW-DF2": {"bonded": "Cu to 2 Al and 1 Cu; O to 1 Al; O to 1 Al and 1 Cu", "bonds_to_the_slab_Å": {"Cu1–Cu(s)": [2.39], "Cu1–Al(s)": [2.5, 2.54], "O8–Al(s)": [1.8], "O27–Al(s)": [1.77], "O27–Cu(s)": [2.16]}, "own_bonds_Å": {"C2–C6": 1.52, "C6–O8": 1.45, "C6–C9": 1.53, "C9–N12": 1.47, "N12–C13": 1.46, "N12–C17": 1.46, "C21–C25": 1.52, "C25–O27": 1.42, "C25–C28": 1.53, "Cu1–N31": 2.09, "C28–N31": 1.5, "N31–C32": 1.48, "N31–C36": 1.48}, "bader_charge_e": -1.71, "bader_charges_e": {"Cu1": -0.1, "C2": 0.0, "C6": 0.49, "O8": -1.31, "C9": 0.33, "N12": -0.95, "C13": 0.31, "C17": 0.34, "C21": 0.02, "C25": 0.53, "O27": -1.34, "C28": 0.28, "N31": -0.94, "C32": 0.29, "C36": 0.28}, "work_function_eV": {"clean": 4.58, "with_it": 3.48}, "d_band_centre_of_the_bonded_atoms_when_clean_eV": -3.3, "largest_move_of_a_slab_atom_Å": 0.4, "wavenumbers_cm-1": "6i 39 47 57 62 67 87 89 95 106 108 119 139 160 180 186 189 219 227 240 255 257 262 281 308 323 333 359 367 392 406 415 443 457 478 480 500 514 552 812 817 846 865 884 899 909 932 985 1018 1021 1024 1041 1064 1078 1079 1089 1092 1110 1123 1145 1164 1167 1170 1227 1244 1264 1273 1301 1302 1332 1340 1347 1349 1354 1363 1384 1391 1404 1414 1423 1425 1427 1430 1431 1436 1437 1439 1440 1441 1443 1455 1456 1470 2807 2823 2837 2872 2877 2886 2894 2924 2930 2951 2955 2962 2964 2967 2970 2996 2998 2999 3001 3003 3007 3013 3020 3036", "poses_and_their_eV_above_it_on_the_structures_mesh": [["Cu to 2 Al and 1 Cu; O to 1 Al; O to 1 Al and 1 Cu", 0.0], ["Cu to 2 Al and 1 Cu; O to 1 Al (×2)", 0.05], ["Cu to 2 Al and 1 Cu; O to 1 Al and 1 Cu; O to 1 Al", 0.05]], "structure_Å": "Cu1 0.00 0.00 1.45; C2 0.04 4.28 2.93; H3 0.16 4.69 3.94; H4 -0.63 4.95 2.36; H5 1.02 4.27 2.43; C6 -0.53 2.86 3.01; H7 0.12 2.28 3.68; O8 -0.50 2.18 1.74; C9 -1.94 2.87 3.61; H10 -2.62 3.43 2.93; H11 -1.88 3.45 4.55; N12 -2.47 1.54 3.93; C13 -3.33 1.02 2.87; H14 -3.67 0.00 3.12; H15 -4.23 1.65 2.71; H16 -2.78 0.97 1.92; C17 -3.19 1.53 5.20; H18 -4.09 2.19 5.20; H19 -2.52 1.86 6.01; H20 -3.52 0.50 5.42; C21 -2.15 -4.07 2.92; H22 -3.00 -3.45 2.56; H23 -2.19 -5.04 2.41; H24 -2.27 -4.24 4.00; C25 -0.83 -3.37 2.62; H26 0.00 -4.02 2.97; O27 -0.67 -3.22 1.22; C28 -0.77 -2.05 3.40; H29 -1.68 -1.46 3.20; H30 -0.78 -2.33 4.47; N31 0.40 -1.15 3.15; C32 1.66 -1.91 3.04; H33 1.83 -2.53 3.95; H34 1.65 -2.56 2.16; H35 2.49 -1.21 2.93; C36 0.50 -0.23 4.31; H37 0.72 -0.81 5.23; H38 -0.45 0.31 4.42; H39 1.32 0.48 4.14; Al(s) 1.26 0.45 -0.66; Cu(s) -1.39 0.24 -0.47; Al(s) -0.58 -1.97 -0.03; Al(s) -0.92 2.80 0.10; Cu(s) -0.79 -4.79 -0.27"}, "doubts": ["Some of these results are doubtful; see the notes after them."], "notes_on_the_results": {"doubts": ["In DFT 1 of its 4 starts didn't stay whole, and the lowest of those became Cu(dmap)* + dmap*, so this minimum may be a high and short-lived one, whose energy is no guide to how strongly the face binds it."]}, "run_times": ["a search for a fragment's poses with the learned potential PET-MAD (135 atoms): 2,232 s on 16 vCPUs (Intel Xeon).", "relaxations with a learned potential, and not DFT (135 atoms): 33 s on one shared H100.", "rev-vdW-DF2 relaxation of a slab, 5 runs (96 to 135 atoms): 142 to 1,476 s each on 16 vCPUs (AMD EPYC, Intel Xeon).", "rev-vdW-DF2 single point on a slab, with a search for lower electronic states, 4 runs (96 to 135 atoms): 40 to 200 s each on 16 vCPUs (AMD EPYC, Intel Xeon).", "r²SCAN+rVV10 single point on a slab, with a search for lower electronic states, 2 runs (96 to 135 atoms): 136 to 251 s each on 16 vCPUs (AMD EPYC, Intel Xeon).", "optB88-vdW single point on a slab, with a search for lower electronic states, 2 runs (96 to 135 atoms): 31 to 68 s each on 16 vCPUs (AMD EPYC, Intel Xeon).", "RPBE single point on a slab, with a search for lower electronic states, 2 runs (96 to 135 atoms): 27 to 40 s each on 16 vCPUs (AMD EPYC).", "rev-vdW-DF2 force constants of an adsorbate by finite differences in the DFT code, 7 runs (135 atoms): 848 to 1,823 s each on 16 vCPUs (AMD EPYC, Intel Xeon)."]}